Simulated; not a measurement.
{"formula": "RbLuFeO3", "space_group": "Cmcm", "property": "electric field gradients and quadrupole couplings", "method": {"name": "r²SCAN+U (U = 2.5 eV on Fe)", "program": "dft", "known_error": "In our tests on 74 crystals, none a known magnet or with a U, 83 quadrupole couplings lay typically 10% from the measured ones, but small ones can be far off, and in four salts with nearly degenerate d orbitals Fe's Mössbauer splittings were mostly 1.6 to 3 times too large."}, "notes": ["The gradients are for atoms at rest. Vzz is the tensor's principal value of largest size. A coupling is the size of eQVzz/h, for the isotope's tabulated quadrupole moment Q (Stone, IAEA, INDC(NDS)-0833, 2021). A site's number counts its element's sites in the structure's order.", "Spin–orbit coupling is left out, which can move the gradients at and beside Lu. In our tests it moved some heavy elements' by next to nothing, and Bi's in Bi₂Se₃ by over half.", "The gradients are those of the magnetic state, whose order, uneven filling of the orbitals or slight distortion can give a site a gradient or an asymmetry that the structure's symmetry forbids. Where it makes a site's atoms differ, the largest is given. An NQR line leaves out the hyperfine field of that order, which would split it.", "The remaining notes are on the crystal's structure and ground state.", "In our tests on oxides, the gap in r²SCAN with a U missed measured ones by 0.5 eV on average, and was about as often too wide as too narrow.", "r²SCAN+U can choose the wrong magnetic order, or give one to a crystal that really has none."], "caution": "The crystal's structure or ground state is in some doubt; see the notes after the results.", "values": {"sites": {"Rb": {"Vzz_1e21_V_per_m2": 5.49, "asymmetry": 0.06, "Vzz_axis": "along a", "isotope": "87Rb", "quadrupole_coupling_size_MHz": 17.7, "highest_NQR_line_MHz": 8.86}, "Lu": {"Vzz_1e21_V_per_m2": -20.2, "asymmetry": 0.62, "isotope": "175Lu", "quadrupole_coupling_size_MHz": 1705, "highest_NQR_line_MHz": 351}, "Fe": {"Vzz_1e21_V_per_m2": 24.6, "asymmetry": 0.34}, "O1": {"Vzz_1e21_V_per_m2": 3.35, "asymmetry": 0.62, "isotope": "17O", "quadrupole_coupling_size_MHz": 2.07, "highest_NQR_line_MHz": 0.584}, "O2": {"Vzz_1e21_V_per_m2": 3.73, "asymmetry": 0.23, "isotope": "17O", "quadrupole_coupling_size_MHz": 2.31, "highest_NQR_line_MHz": 0.685}}}, "structure": {"cell": {"a": 3.475, "b": 12.858, "c": 8.977}, "sites": [["Rb", "4c", 0, 0.2699, 0.25], ["Lu", "4a", 0, 0, 0], ["Fe", "4c", 0, 0.5385, 0.25], ["O", "4c", 0, 0.9567, 0.25], ["O", "8f", 0, 0.3952, 0.5539]], "relaxed_in": "r²SCAN+U (U = 2.5 eV on Fe)", "starting_structure": "a calculated one from the Open Quantum Materials Database"}, "ground_state": {"method": "r²SCAN+U", "program": "dft", "energy_above_hull_meV_per_atom": 198, "magnetic_order": "antiferromagnetic"}, "notes_on_the_results": {"notes": ["The remaining notes are on the crystal's structure and ground state.", "Started from a learned potential's guess instead, DFT relaxes the crystal into another form, with space group Cmcm and 17.17 Å³ per atom, which is 61 meV per atom lower, and which the energy above the hull doesn't count.", "The lowest calculated mixture of competing phases rests on the fitted energy of Fe, with which that metal's compounds are usually off by 0.1 eV for each of its atoms, and seldom by over 0.3. Alloys and other metal-rich compounds of Fe are left out in r²SCAN+U, and one of them might lower the mixture.", "The electrons with a U may settle in several states, and this is the lowest that a search found in this cell."]}, "run_times": {"this_property": ["r²SCAN+U single point with electric field gradients (24 atoms, 108 k-points, spin-polarised): 32 s on 16 vCPUs (AMD EPYC)."]}}